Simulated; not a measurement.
{"material": "amorphous Zn₆₅Al₁₄Si₁₃Sn₈ oxide", "nominal_atomic_percent": {"Al": 6.14, "O": 56.14, "Si": 5.7, "Sn": 3.51, "Zn": 28.51}, "how_its_cells_were_made": "The learned potential PET-MAD-S 1.6 cooled 6 melts of about 99 atoms (starting temperature 2400 to 2800 K) at 52 to 62 K/ps, with its pressure corrected to DFT's, to 45% of their starting temperature, and then to 300 K in a few ps. VASP, in r²SCAN+rVV10 without spin, then relaxed each glass's atoms and volume at 0 K. Springs kept the hot anions from pairing. So fast a quench leaves more disorder than a real glass has, and the composition may really crystallise or unmix.", "cell": "Number 2 of 6. One cell's values scatter about the glass's.", "atoms_in_the_cell": {"Al": 6, "O": 55, "Si": 5, "Sn": 4, "Zn": 28}, "structure": {"method": "A learned potential's quench, last relaxed in r²SCAN+rVV10 by our DFT code.", "cubic_cell_side_angstrom": 10.434, "positions_angstrom": {"Al": [[8.03, 7.63, 9.92], [2.39, 0.9, 3.48], [6.01, 5.24, 9.12], [10.17, 7.73, 7.81], [10.3, 3.31, 9.86], [2.39, 8.42, 8.75]], "O": [[1.27, 4.55, 10.24], [8.02, 2.0, 1.95], [3.76, 2.62, 9.84], [8.22, 4.74, 2.85], [7.07, 8.72, 6.52], [7.06, 6.13, 5.11], [10.31, 3.76, 8.11], [3.15, 9.69, 3.29], [10.25, 6.23, 1.85], [2.35, 7.57, 10.32], [4.11, 8.24, 8.34], [9.17, 10.16, 0.95], [9.18, 4.19, 0.55], [7.42, 9.14, 9.1], [3.07, 2.06, 2.31], [7.82, 3.75, 6.39], [5.03, 0.0, 5.54], [3.02, 1.92, 4.8], [5.53, 5.52, 7.47], [4.5, 0.33, 8.16], [5.4, 6.2, 2.32], [5.73, 0.74, 2.56], [10.03, 1.53, 6.02], [5.06, 2.46, 6.82], [3.09, 4.96, 2.02], [5.43, 3.64, 1.68], [7.42, 6.25, 9.07], [2.98, 4.8, 7.59], [9.38, 6.58, 6.77], [0.82, 2.05, 0.35], [7.79, 0.64, 4.29], [0.29, 3.74, 2.71], [9.49, 9.38, 7.44], [4.92, 8.45, 1.11], [3.41, 10.41, 0.29], [4.68, 5.44, 10.3], [1.35, 9.86, 8.99], [4.12, 7.53, 5.61], [9.52, 8.61, 4.39], [7.41, 7.57, 1.1], [1.0, 8.94, 1.77], [6.05, 0.88, 10.25], [9.02, 1.98, 9.34], [6.35, 2.69, 4.11], [4.2, 4.7, 4.58], [7.5, 0.81, 7.38], [1.47, 6.91, 4.29], [1.12, 4.33, 5.3], [6.25, 8.27, 3.45], [0.61, 1.03, 3.48], [1.46, 7.51, 7.56], [9.8, 7.6, 9.57], [2.03, 1.81, 7.65], [2.1, 9.97, 6.03], [6.57, 3.58, 9.38]], "Si": [[7.87, 9.63, 7.59], [9.6, 4.75, 2.06], [6.09, 7.66, 1.96], [7.04, 1.5, 3.14], [4.62, 5.02, 1.46]], "Sn": [[5.38, 2.06, 8.8], [3.49, 0.96, 6.49], [8.9, 2.49, 7.42], [2.91, 8.86, 1.39]], "Zn": [[0.12, 9.37, 0.01], [1.51, 3.65, 7.1], [0.31, 6.05, 5.64], [3.74, 6.56, 7.3], [7.59, 5.77, 7.0], [5.26, 6.39, 4.52], [6.48, 1.36, 5.73], [1.86, 3.41, 1.48], [5.14, 8.83, 6.72], [0.69, 0.25, 7.22], [7.93, 0.72, 10.42], [0.41, 2.75, 4.49], [3.03, 4.43, 9.47], [9.62, 0.05, 4.58], [5.09, 9.79, 3.75], [4.54, 1.5, 1.12], [4.52, 4.24, 6.4], [5.06, 9.56, 9.71], [7.84, 7.88, 4.81], [2.23, 1.21, 9.63], [0.08, 7.77, 3.02], [0.8, 6.39, 0.17], [2.41, 8.36, 5.12], [2.41, 5.22, 3.95], [4.4, 2.99, 3.61], [7.31, 3.56, 0.93], [7.49, 4.31, 4.52], [10.1, 1.2, 1.73]]}}, "density": {"method": "The volume that VASP's r²SCAN+rVV10 gave after the learned potential's quench.", "known_error": "It was 4% from the measured density (root mean square) in 45 oxide glasses and dense films.", "g_per_cm3": 5.1}, "thermal_conductivity": {"method": "Calculated by the harmonic theory of Allen and Feldman, in r²SCAN+rVV10 without spin, by our plane-wave PAW DFT code. That relaxed the cell's atoms again at its volume, to 0.003 eV/Å, and found its force constants by perturbation theory, at 500 eV and Γ. They were interpolated to 4×4×4 wavevectors, with the long-ranged forces of the Born charges. A mode's diffusivity sums its couplings to the others by the heat flux, and we gave that sum's delta function a Gaussian's standard deviation of 1.1 meV, which is four spacings of the lower half of the modes. The modes have Bose–Einstein statistics, and the structure is frozen at every temperature. Anharmonicity, the long free paths of sound waves, any electrons' heat and a film's interfaces are left out.", "known_error": "It usually reads low, and it failed its check on films. For about 55 bulk oxide glasses at room temperature, it gave a median 0.8 of the measured value, and 0.65 to 1.1 for eight in ten. About a quarter of those were measured as diffusivities, which we multiplied by our own heat capacities. For 19 oxide and nitride films the median was 0.8 too, but that range was 0.5 to 1.6, and it predicted the changes between one laboratory's films no better than assuming none. In–Zn and In–Ga–Zn oxides read 0.45 to 0.75, and no oxide of Hf or Zr could be checked. Other temperatures are nearly unchecked, and the cold values can be much lower still, as Si₃N₄'s was at 100 K.", "at_300_k_w_per_m_k": 0.766, "along_x_y_and_z_at_300_k_w_per_m_k": [0.756, 0.743, 0.799], "by_temperature_w_per_m_k": {"100 K": 0.439, "150 K": 0.572, "200 K": 0.661, "250 K": 0.723, "300 K": 0.766, "400 K": 0.819, "500 K": 0.848, "600 K": 0.866}}, "dielectric_response": {"method": "Perturbation theory in r²SCAN+rVV10 by our DFT code, on a shifted 2×2×2 mesh, with the ions' part from the harmonic modes at Γ. One soft mode can dominate that part in a cell.", "known_error": "These weren't themselves checked against measurements. In 356 oxide cells both constants were a median 2% above those of a method in VASP, whose static constant erred by about 25% against measured oxides. That one was 1.6 to 1.8 times too high for five of nine films with much La or Zr, and only 0.4 to 0.6 of the four highest measured constants, those of Nb₂O₅, SrTa₂O₆, LaLuO₃ and a bismuth borate.", "electronic_dielectric_constant": 3.65, "static_dielectric_constant": 12.8, "mean_born_charges_e": {"Al": 2.73, "O": -1.95, "Si": 3.24, "Sn": 3.61, "Zn": 2.15}}, "run_times": ["r²SCAN+rVV10 relaxation, perturbation theory with a field and Allen–Feldman sums in our DFT code (98 atoms): 524 s on 16 vCPUs (AMD EPYC)."]}